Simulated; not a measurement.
{"formula": "Mg2Al3Sn", "space_group": "R-3m", "property": "Mössbauer parameters", "of": {"nucleus": "119Sn"}, "method": {"name": "r²SCAN", "program": "dft", "known_error": "In our tests its isomer shifts missed 27 measured ones by 0.12 mm/s on average, and its splittings were typically a quarter off, and too large for tin(II)."}, "notes": ["The parameters are for atoms at rest. Velocities are for the γ ray of 23.87 keV. The splitting has the sign of eQVzz, for the excited level's tabulated quadrupole moment Q of −132 mb (Stone, IAEA, INDC(NDS)-0833, 2021).", "The isomer shift is against CaSnO₃ or SnO₂, from the density at the nucleus by a straight line that is fitted to the measured shifts of 27 sites. How well it ranks similar crystals hasn't been tested.", "Spin–orbit coupling is left out, which can move the gradients at and beside Sn. In our tests it moved some heavy elements' by next to nothing, and Bi's in Bi₂Se₃ by over half."], "caution": "Some of these results are doubtful; see the notes after them.", "structure": {"cell": {"a": 5.319, "c": 15.052}, "sites": [["Mg", "6c", 0, 0, 0.3919], ["Al", "9d", 0.5, 0, 0.5], ["Sn", "3a", 0, 0, 0]], "relaxed_in": "r²SCAN", "starting_structure": "a guess, made by putting other elements into a known structure and scaling its cell"}, "values": {"sites": {"Sn": {"isomer_shift_mm_per_s": 2.09, "quadrupole_splitting_mm_per_s": -0.02}}}, "ground_state": {"method": "r²SCAN", "program": "dft", "energy_above_hull_meV_per_atom": 204, "magnetic_order": "none"}, "notes_on_the_results": {"notes": ["At Sn, a coarser mesh of k-points changes the quadrupole splitting by 0.01 mm/s.", "So its gradient, in 10²¹ V/m², isn't given as a value: Vzz = +0.22 along c and η = 0.", "By Löwdin's projections, Sn's valence shell holds 1.48 s and 3.20 p electrons, of which the p orbital along the axis of Vzz holds 0.86 electrons, and the two across it 1.17 each on average. These counts move charge from anions to cations, so they compare only between sites with like neighbours, and to about 0.03 electron. In our tests such counts followed large changes of a gradient, but not always those of about 10%. In a few test crystals an s electron was worth about +3.6 mm/s of shift, and a p electron −0.4."]}, "run_times": {"this_property": ["r²SCAN single point with electric field gradients (6 atoms, 3,584 k-points): 8 s on 16 vCPUs (AMD EPYC).", "r²SCAN single point with electric field gradients (6 atoms, 12×12×12 k-mesh): 12 s on 4 vCPUs (AMD EPYC).", "r²SCAN single point (6 atoms, 800 k-points): 9 s on 4 vCPUs (AMD EPYC).", "Together these used 3.5 vCPU-minutes."]}}